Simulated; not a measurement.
{"title": "Selective deposition: binding and first reactions of EtOH [ethanol] on bare cubic TaN(100), distorted", "notation": "A star marks what is bound to the surface.", "series": [{"series": "Selective deposition: EtOH [ethanol] on each surface", "what_changes": "the surface"}, {"series": "Selective deposition: each inhibitor on bare cubic TaN(100), distorted", "what_changes": "the inhibitor"}], "method": {"slab": "The slab was cut from the bulk crystal, with 3 atomic layers. The lowest is held at the bulk's places. The best arrangements from annealing with the learned potential PET-MAD-S were at most 0.01 eV lower in DFT. For this record DFT relaxed all but the 32 held atoms of the slab's 96 (Ta₄₈N₄₈), in a periodic cell of 12.41 by 12.41 Å at 90° (1.54 nm²) that is 22.5 Å high.", "dft": "Plane-wave PAW DFT, with a cutoff of 540 eV (around which the plane waves fade out), a 3×3 mesh of k-points centred on Γ, Gaussian smearing of 0.2 eV and a dipole correction. Each gas is one molecule in a box, at the same cutoff. Structures were converged on r²SCAN+rVV10's own forces, to 0.03 eV/Å unless a doubt says otherwise, by our optimiser, in which a learned potential only chooses the next point. Each energy is then a single point with a search for lower electronic states, magnetic ones included. The values in optB88-vdW, rev-vdW-DF2 and RPBE are such single points on r²SCAN+rVV10's structures, and not those methods' own minima or saddles. RPBE has no dispersion term, so can put a state that dispersion binds, as it does a large adsorbed molecule, far too high.", "search_for_poses": "Poses of the whole molecule were proposed by the learned potential PET-MAD-S 1.6.0 and another learned potential, from 240 starts and by brief heating. DFT relaxed 6 of the lowest. The bound state is the lowest that stayed whole, of those and of the reactions' own starts, and a lower one may exist.", "search_for_reactions": "The sorts of reaction were chosen by rule, from the molecule's groups and the face's sites. Each was searched with the potential PET-MAD (PET-MAD-S 1.6, learned from r²SCAN without spin), with D3(BJ) added, from many docked starts at a few sites of each kind and from the lowest poses, by climbing from half-made bonds and by driving them. It would flatten this face, so its forces on the face's atoms were shifted to vanish at DFT's structure. DFT followed the likeliest paths of the likeliest sorts, going by their tops and by how firmly their products are held. A product is its own path's, and a lower one may lie at another site. A saddle has a negative curvature in DFT, and was followed down on both sides. No barrier was searched for between the gas, the bound state and a path's own start. A lower path, or another reaction altogether, may exist.", "warnings": "The optimiser's points go through the program's interface for dynamics, which can warn of a trajectory's energy whenever the search jumps to an unrelated structure. A real change of electronic state at a given structure shows against its single point, and is then listed as a doubt.", "states": "All of these are r²SCAN+rVV10's, unless a key names another method. An atom's number is its place in the cell, and a bonded neighbour is any atom within about 1.3 times the sum of the covalent radii, which at a saddle can be a mere contact. Energies count from the surface before the step, with any arriving gas far away. An imaginary wavenumber is from DFT's curvature along a direction that the optimiser's model gave, so its size is a lower limit. Atoms' moments are Hirshfeld's. Where a molecule has no bound empty level, its LUMO is a state of its box. A d band's centre is taken from 10 eV below the Fermi level to 5 eV above. The dipole is the whole cell's, and is positive where its positive end is on top. Lists of vibrations hold the other atoms still, and so can give a smaller imaginary one. Positions are those of the molecule and the atoms that hold it, with the vacuum along +z."}, "known_errors": ["This method's transition states missed our check against measurements: r²SCAN+rVV10 put 18 of 19, mostly of small molecules on silicon and metals, lower against the gas than experiments do, and was off by 0.38 eV on average (76% of their mean size, or 3.7 decades in a rate at 250 °C), and rev-vdW-DF2 by 0.30 eV (59%). A second check judged r²SCAN+rVV10's mean errors by pass marks that we fixed beforehand. Its measurements are mostly of small molecules, and its desorptions mostly of weakly bound ones, near 200 K. The 55 free-energy barriers to desorption from metals were 22% off, mostly too high, which passes, but is no better than guessing one value for all (rev-vdW-DF2 was 30% off, mostly too low, and misses). Without Au and Ag r²SCAN+rVV10's error is 32%, which would miss. The 31 on bare oxides and graphite were 18% off, which passes (rev-vdW-DF2 was 29% off, and misses). The 20 prefactors of desorption were 1.5 decades off, mostly too high, which only just passes, but is no better than guessing one value for all. The 16 free-energy barriers to a first reaction on metals were 26% off, mostly too low, which misses (rev-vdW-DF2 was 26% off, mostly too low, and misses). The 14 free-energy barriers to a layer's decomposition on metals were 51% off, mostly too high, which misses, and is no better than guessing one value for all (rev-vdW-DF2 was 50% off, and misses). The worst was four times too high, in a perfect layer that left its fragments no free site, and 3 more layers gave no value. The 10 chances that a precursor reacts at a collision were 4.2 decades off, too high in 8, which misses, and is no better than guessing one value for all (rev-vdW-DF2 was 4.0 decades off, too high in 8, and misses). About half of those references are our estimates from the dose that saturates a face, whereas the calculation is for its best site. The 12 chances that H₂ or CH₄ reacts at a collision with a metal were 1.6 decades off, too high in 12, which passes (rev-vdW-DF2 was 1.0 decades off, too high in 10, and passes). The 43 full layers' densities were 27% off, which misses. On metals the outcome was right for 42 of 43 molecules that react on heating, and 18 of 27 that leave whole, which misses. Another 5 of its slowest cases hadn't ended. No rate was checked for a precursor of Mo, Ru or Hf, on a native oxide, or for any precursor on a layer.", "In r²SCAN+rVV10, 39 bound states moved by 0.02 eV on average (1% of the binding), and by 0.2 eV at most. The tops of 34 fastest reactions moved by 0.11 eV (11% of the barrier): four were lower by 0.1 to 0.5 eV, and three were higher, the worst by 0.8 and 1.2 eV. Once a slower reaction's top fell by 0.5 eV, which made it the fastest. Both searches share their potentials and their rules for sites, so they can miss the same path.", "Outside the rates, energies are electronic ones, extrapolated to no smearing, with no zero-point, thermal or entropy terms and no spin–orbit coupling. They hold for this slab and coverage, and the slab's size wasn't varied for this case.", "The face is one ideal slab, without steps, defects or impurities other than any that its description names, and it carries one such molecule in each cell.", "These are calculated steps on ideal slabs, and no forecast of whether or where a film grows, even where the methods agree. A rule that we built on such steps called 22 of 50 published cases of selective deposition rightly (44%), where always saying “no selectivity” gets 25.", "The TaN(100) slab isn't in its lowest form. The values here count from the slab as it was prepared, unless they say otherwise. We didn't test whether a state has taken a lower form.", "Our TaN(100) has only three planes, which may be too few. "], "doubts": ["Real cubic TaN has vacancies. This perfect, thin slab distorts, which lifts one top N in four and lowers the energy by about 0.17 eV for each top Ta. That pattern is this cell's, not a measured one, and an adsorbate can change it.", "Some of these results are doubtful; see the notes after them."], "binding": {"value": {"quantity": "adsorption energy, which is negative where it binds. With its sign turned it's the barrier to desorption, if none lies in the way of adsorption", "eV": {"r²SCAN+rVV10": -1.29, "optB88-vdW": -1.18, "rev-vdW-DF2": -1.09, "RPBE": -0.3}, "agreement": "The slab's 3 methods with dispersion agree on the sign, and span 0.20 eV, or 16% of r²SCAN+rVV10's value. RPBE, without dispersion, has the same sign as r²SCAN+rVV10."}, "relaxed_poses_above_the_lowest_in_r²SCAN+rVV10_eV": "0.00, 0.01, 0.01, 0.08, 0.10, 0.14. These are the relaxations' own energies, before any search for a lower magnetic state.", "held_by": "1 bond between its O and the face's Ta and 1 hydrogen bond between its H and the face's N", "shortest_distances_Å": {"its O to the face's Ta": 2.23, "its H to the face's N": 2.07}, "states": {"the surface alone": {"bonded_neighbours_Å": {"Ta65": "N49 2.13, N81 2.15, N84 2.21, N93 2.26, N96 2.31"}, "bader_charges_e": {"Ta65": 1.81}, "moments_muB": {"cell": 0.12, "Ta65": 0.01}, "work_function_eV": 3.34, "d_band_centres_from_the_fermi_level_eV": {"Ta65": -0.02}, "dipole_e_Å": 0.33}, "the free molecule": {"bonded_neighbours_Å": {"O99": "H105 0.96, C98 1.43", "H105": "O99 0.96"}, "bader_charges_e": {"O99": -1.11, "H105": 0.56}, "homo_lumo_gap_eV": {"r²SCAN+rVV10": 6.35}}, "the bound molecule": {"bonded_neighbours_Å": {"Ta65": "N49 2.22, N84 2.24, N81 2.24, N93 2.26, N96 2.29, O99 2.23", "O99": "H105 0.98, C98 1.45, Ta65 2.23", "H105": "O99 0.98"}, "bader_charges_e": {"Ta65": 1.89, "O99": -1.19, "H105": 0.6, "sum over the atoms from the gas": -0.02}, "moments_muB": {"cell": 0.61, "Ta65": 0.01, "O99": 0.0, "H105": 0.0}, "work_function_eV": 2.88, "dipole_e_Å": 0.73}}, "vibrations": {"method": "r²SCAN+rVV10, harmonic, with imaginary wavenumbers written as negative", "moving_atoms": "C2H6NO", "zero_point_energy_less_the_reactants_eV": 0.04, "wavenumbers_per_cm": [3475, 3111, 3101, 3063, 3022, 2991, 1502, 1485, 1470, 1412, 1383, 1303, 1262, 1147, 1081, 1034, 877, 793, 624, 521, 472, 433, 336, 315, 232, 175, 140, 82, 74, 31]}, "positions_Å": "N49 4.62 4.85 8.07; Ta65 4.74 4.71 10.28; N81 6.23 6.23 10.99; N84 6.25 3.08 10.53; N93 3.06 6.22 10.35; N96 3.12 3.09 10.36; C97 3.23 3.33 13.87; C98 4.64 3.61 13.44; O99 4.65 4.73 12.51; H100 2.61 3.08 13.00; H101 2.79 4.19 14.38; H102 3.22 2.47 14.55; H103 5.28 3.88 14.29; H104 5.10 2.75 12.93; H105 5.42 5.32 12.66"}, "notes_on_the_binding": ["In optB88-vdW the atoms' moments differ much from r²SCAN+rVV10's in the surface alone and the bound molecule.", "In rev-vdW-DF2 the atoms' moments differ much from r²SCAN+rVV10's in the surface alone and the bound molecule.", "In RPBE the atoms' moments differ much from r²SCAN+rVV10's in the surface alone and the bound molecule."], "reactions": [{"sort": "scission of its O–H bond on the face's metal atoms", "equation": "EtOH → OEt* + H*, by O–H scission, on the face's metal atoms", "reacting_bonds": {"where_the_path's_search_began": "with the molecule's H brought to a Ta atom bonded to five N, and its O to a Ta atom bonded to five N", "bonds_to_break": ["O99–H105"], "pairs_that_the_search_drew_together": ["H105–Ta74", "O99–Ta73"]}, "outcome": "One saddle was found on the path.", "doubts": ["Some of these results are doubtful; see the notes after them."], "values": [{"quantity": "barrier, from the bound molecule to the highest saddle", "eV": {"r²SCAN+rVV10": 0.82, "optB88-vdW": 0.73, "rev-vdW-DF2": 0.71, "RPBE": 0.83}, "agreement": "The slab's 3 methods with dispersion span 0.11 eV, or 13% of r²SCAN+rVV10's value."}, {"quantity": "energy of the highest saddle, from the reactants apart", "eV": {"r²SCAN+rVV10": -0.48, "optB88-vdW": -0.45, "rev-vdW-DF2": -0.38, "RPBE": 0.53}, "agreement": "The slab's 3 methods with dispersion agree on the sign, and span 0.10 eV, or 21% of r²SCAN+rVV10's value. RPBE, without dispersion, has the opposite sign to r²SCAN+rVV10."}, {"quantity": "reaction energy with all the products on the surface, from the reactants apart", "eV": {"r²SCAN+rVV10": -2.54, "optB88-vdW": -2.38, "rev-vdW-DF2": -2.22, "RPBE": -1.46}, "agreement": "The slab's 3 methods with dispersion agree on the sign, and span 0.32 eV, or 13% of r²SCAN+rVV10's value. RPBE, without dispersion, has the same sign as r²SCAN+rVV10."}], "notes": ["In optB88-vdW the atoms' moments differ much from r²SCAN+rVV10's in the surface before the step, the path's start, the saddle and the path's end.", "In rev-vdW-DF2 the atoms' moments differ much from r²SCAN+rVV10's in the surface before the step, the path's start, the saddle and the path's end.", "In RPBE the atoms' moments differ much from r²SCAN+rVV10's in the surface before the step, the path's start, the saddle and the path's end."], "states": [{"state": "the path's start", "is": "a minimum", "energy_eV": -1.22, "lengths_Å": {"O99–H105": 0.97, "H105–Ta74": 3.31, "O99–Ta73": 2.24}, "bonded_neighbours_Å": {"Ta73": "N57 2.17, N92 2.18, N88 2.21, N89 2.23, N85 2.34, O99 2.24", "Ta74": "N58 2.13, N90 2.14, N89 2.19, N86 2.20, N85 2.40", "O99": "H105 0.97, C98 1.46, Ta73 2.24", "H105": "O99 0.97"}, "bader_charges_e": {"Ta73": 1.97, "Ta74": 1.77, "O99": -1.18, "H105": 0.6, "sum over the atoms from the gas": -0.01}, "moments_muB": {"cell": 0.07, "Ta73": -0.01, "Ta74": -0.06, "O99": 0.0, "H105": 0.0}, "work_function_eV": 2.86, "dipole_e_Å": 0.79}, {"state": "the saddle", "is": "a saddle", "energy_eV": -0.48, "lengths_Å": {"O99–H105": 1.33, "H105–Ta74": 2.18, "O99–Ta73": 2.09}, "imaginary_wavenumber_per_cm": 1585, "bonded_neighbours_Å": {"Ta73": "O99 2.09, N92 2.19, N88 2.20, N57 2.22, N89 2.23, N85 2.33", "Ta74": "N90 2.13, N89 2.19, N86 2.22, N58 2.23, N85 2.36, H105 2.18", "O99": "C98 1.43, Ta73 2.09", "H105": "Ta74 2.18"}, "bader_charges_e": {"Ta73": 2.08, "Ta74": 1.78, "O99": -1.12, "H105": 0.09, "sum over the atoms from the gas": -0.49}, "moments_muB": {"cell": 0.96, "Ta73": 0.0, "Ta74": 0.03, "O99": 0.02, "H105": 0.02}, "work_function_eV": 3.26, "dipole_e_Å": 0.43}, {"state": "the path's end", "is": "a minimum", "energy_eV": -2.54, "lengths_Å": {"O99–H105": 3.38, "H105–Ta74": 1.79, "O99–Ta73": 1.91}, "bonded_neighbours_Å": {"Ta73": "O99 1.91, N92 2.19, N89 2.21, N88 2.22, N85 2.34, N57 2.37", "Ta74": "H105 1.79, N90 2.18, N89 2.20, N86 2.21, N85 2.32, N58 2.36", "O99": "C98 1.40, Ta73 1.91", "H105": "Ta74 1.79"}, "bader_charges_e": {"Ta73": 2.24, "Ta74": 2.01, "O99": -1.17, "H105": -0.47, "sum over the atoms from the gas": -1.07}, "moments_muB": {"cell": 1.21, "Ta73": 0.0, "Ta74": 0.01, "O99": 0.0, "H105": 0.0}, "work_function_eV": 3.41, "dipole_e_Å": 0.3}], "vibrations_at_its_top": {"method": "r²SCAN+rVV10, harmonic, with imaginary wavenumbers written as negative", "moving_atoms": "C2H6OTa2", "zero_point_energy_less_the_reactants_eV": -0.16, "wavenumbers_per_cm": [3105, 3087, 3024, 3014, 2896, 1497, 1477, 1471, 1393, 1374, 1291, 1185, 1156, 1094, 1053, 903, 830, 796, 487, 403, 277, 220, 199, 162, 148, 139, 137, 134, 124, 111, 74, 44, -1584]}, "positions_Å": {"the saddle": "N57 10.85 4.81 8.14; N58 10.83 7.60 8.15; Ta73 10.93 4.56 10.35; Ta74 10.97 7.83 10.36; N85 9.27 6.19 10.29; N86 9.30 9.29 10.36; N88 9.28 3.10 10.34; N89 12.43 6.21 10.43; N90 12.44 9.31 10.82; N92 12.46 3.07 10.80; C97 11.37 3.63 14.07; C98 11.69 4.94 13.40; O99 10.77 5.20 12.34; H100 11.50 2.80 13.37; H101 10.35 3.63 14.43; H102 12.05 3.46 14.91; H103 11.62 5.77 14.10; H104 12.72 4.94 13.00; H105 10.79 6.50 12.08", "the path's end": "N57 10.85 4.81 8.13; N58 10.87 7.61 8.06; Ta73 10.92 4.55 10.48; Ta74 10.91 7.86 10.40; N85 9.28 6.21 10.34; N86 9.26 9.33 10.34; N88 9.26 3.09 10.31; N89 12.36 6.21 10.51; N90 12.50 9.32 10.66; N92 12.52 3.06 10.67; C97 11.49 2.96 14.04; C98 11.67 4.35 13.46; O99 10.79 4.57 12.39; H100 11.72 2.20 13.29; H101 10.46 2.82 14.37; H102 12.16 2.81 14.89; H103 11.49 5.12 14.22; H104 12.72 4.48 13.12; H105 10.82 7.95 12.18"}, "notes_on_the_results": {"doubts": ["The single point of the path's start has a force of 0.18 eV/Å, where the run that made its structure had 0.03. That run had no spin, and the single point has moments.", "The single point of the saddle has a force of 0.19 eV/Å, where the run that made its structure had 0.02. That run had no spin, and the single point has moments.", "The single point of the path's end has a force of 0.22 eV/Å, where the run that made its structure had 0.02. That run had no spin, and the single point has moments."]}}, {"sort": "scission of its O–H bond at the face's N", "equation": "EtOH → OEt* + H*, by O–H scission, with the H going to the face's N", "reacting_bonds": {"where_the_path's_search_began": "with the molecule's H brought to an N atom bonded to five Ta, and its O to a Ta atom bonded to five N", "bonds_to_form": ["H105–N81"], "bonds_to_break": ["O99–H105"], "pairs_that_the_search_drew_together": ["O99–Ta66"]}, "outcome": "One saddle was found on the path.", "doubts": ["Some of these results are doubtful; see the notes after them."], "values": [{"quantity": "barrier, from the bound molecule to the highest saddle", "eV": {"r²SCAN+rVV10": 0.26, "optB88-vdW": 0.3, "rev-vdW-DF2": 0.29, "RPBE": 0.3}, "agreement": "The slab's 3 methods with dispersion span 0.04 eV, or 15% of r²SCAN+rVV10's value."}, {"quantity": "energy of the highest saddle, from the reactants apart", "eV": {"r²SCAN+rVV10": -1.03, "optB88-vdW": -0.88, "rev-vdW-DF2": -0.8, "RPBE": 0.0}, "agreement": "The slab's 3 methods with dispersion agree on the sign, and span 0.23 eV, or 22% of r²SCAN+rVV10's value."}, {"quantity": "reaction energy with all the products on the surface, from the reactants apart", "eV": {"r²SCAN+rVV10": -1.93, "optB88-vdW": -1.76, "rev-vdW-DF2": -1.61, "RPBE": -0.86}, "agreement": "The slab's 3 methods with dispersion agree on the sign, and span 0.32 eV, or 17% of r²SCAN+rVV10's value. RPBE, without dispersion, has the same sign as r²SCAN+rVV10."}], "notes": ["In the potential, 1 of the 46 paths that were found reached the product with no saddle.", "In optB88-vdW the atoms' moments differ much from r²SCAN+rVV10's in the surface before the step, the path's start, the saddle and the path's end.", "In rev-vdW-DF2 the atoms' moments differ much from r²SCAN+rVV10's in the surface before the step, the path's start, the saddle and the path's end.", "In RPBE the atoms' moments differ much from r²SCAN+rVV10's in the surface before the step, the path's start, the saddle and the path's end."], "states": [{"state": "the saddle", "is": "a saddle", "energy_eV": -1.03, "lengths_Å": {"H105–N81": 1.34, "O99–H105": 1.21, "O99–Ta66": 3.57}, "angles_deg": {"O99–H105–N81": 141}, "imaginary_wavenumber_per_cm": 1281, "bonded_neighbours_Å": {"Ta66": "N50 2.13, N81 2.22, N82 2.22, N93 2.26, N94 2.33", "N81": "H105 1.34, Ta70 2.15, Ta69 2.19, Ta66 2.22, Ta65 2.31", "O99": "H105 1.21, C98 1.42, Ta65 2.13", "H105": "O99 1.21, N81 1.34"}, "bader_charges_e": {"Ta66": 1.74, "N81": -1.63, "O99": -1.2, "H105": 0.55, "sum over the atoms from the gas": -0.1}, "moments_muB": {"cell": 0.04, "Ta66": 0.03, "N81": 0.0, "O99": 0.0, "H105": 0.0}, "work_function_eV": 3.11, "dipole_e_Å": 0.57, "other_bonds_since_the_reactants": "Ta65–O99 formed"}, {"state": "the path's end", "is": "a minimum", "energy_eV": -1.93, "lengths_Å": {"H105–N81": 1.03, "O99–H105": 2.4, "O99–Ta66": 3.67}, "bonded_neighbours_Å": {"Ta66": "N50 2.13, N82 2.22, N81 2.27, N93 2.27, N94 2.31", "N81": "H105 1.03, Ta70 2.18, Ta69 2.24, Ta66 2.27, Ta65 2.32", "O99": "C98 1.39, Ta65 1.96", "H105": "N81 1.03"}, "bader_charges_e": {"Ta66": 1.7, "N81": -1.52, "O99": -1.2, "H105": 0.35, "sum over the atoms from the gas": -0.3}, "moments_muB": {"cell": -0.12, "Ta66": -0.06, "N81": 0.0, "O99": 0.0, "H105": 0.0}, "work_function_eV": 3.18, "dipole_e_Å": 0.52, "other_bonds_since_the_reactants": "Ta65–O99 formed"}], "notes_on_the_results": {"doubts": ["The single point of the path's start has a force of 0.12 eV/Å, where the run that made its structure had 0.01. That run had no spin, and the single point has moments.", "The single point of the saddle has a force of 0.14 eV/Å, where the run that made its structure had 0.02. That run had no spin, and the single point has moments.", "The single point of the path's end has a force of 0.21 eV/Å, where the run that made its structure had 0.01. That run had no spin, and the single point has moments."]}}], "other_sorts_that_were_searched": [{"sort": "scission of one of its C–H bonds on the face's metal atoms", "equation": "EtOH → C₂H₅O* + H*, by C–H scission, on the face's metal atoms", "outcome": "The potential ranked it behind those above, so DFT didn't follow it."}, {"sort": "scission of one of its C–H bonds at the face's N", "equation": "EtOH → C₂H₅O* + H*, by C–H scission, with the H going to the face's N", "outcome": "The potential ranked it behind those above, so DFT didn't follow it."}], "rates": {"about": "Rates are by transition-state theory, from each named method's energies on r²SCAN+rVV10's structures, with a value for each temperature. The spread is the range of the methods' logarithms. rev-vdW-DF2 and optB88-vdW are close kin, so their agreement shows little. Gases are ideal, with their translation, rigid rotation, symmetry number and spin. Calculated vibrations are r²SCAN+rVV10's harmonic ones, of the whole molecule and of the surface's light atoms that it engages. A small imaginary one counts as real, and any under 50 cm⁻¹ is raised to that. Every site is taken to cover 0.2 nm², to match the calculated one, to ignore its neighbours and to trap each molecule that strikes it while it's empty. Desorption follows from that by detailed balance. “At once” marks a constant over kT/h, about 10¹³ s⁻¹, where this theory fails and no spread is given. A reaction's rate is how fast an unreacted site is converted for good, if that were its only reaction. A product can fall back until its by-product leaves, or until a further step uses it up, which is assumed to take a second. Only the time that a site spends unreacted is counted, so a rate can exceed that step's. An H atom that splits off an arriving molecule on a metal is assumed not to return. The rate includes the wait for a molecule, so it can't exceed the collisions, and methods that all reach that limit may still differ on the barrier. Tunnelling, other conformers and a weakly bound molecule's free gliding are left out, so the spread isn't the whole error. These are single steps on an ideal face, and not rates of growth.", "celsius": [150, 250, 350, 450], "gas_pressure_Pa": 10, "log10_collisions_with_a_site_per_second": [4.6, 4.5, 4.5, 4.5], "the_whole_molecule": {"vibrations": "calculated", "entropy_of_adsorption_J_per_mol_K_at_250_C_and_1_bar": -166, "desorption": {"log10_prefactor_per_second_at_250_C": 17.0, "arrhenius_activation_energy_eV_at_250_C": {"r²SCAN+rVV10": 1.19, "rev-vdW-DF2": 0.99, "optB88-vdW": 1.08}, "log10_rate_constant_per_second": {"r²SCAN+rVV10": [2.7, 5.5, 7.3, 8.6], "rev-vdW-DF2": [5.1, 7.4, 8.9, 10.0], "optB88-vdW": [4.0, 6.5, 8.2, 9.4], "spread": [2.4, 1.9, 1.6, 1.4]}}, "log10_share_of_sites_taken_if_it_did_not_react": {"r²SCAN+rVV10": [0.0, -1.0, -2.8, -4.1], "rev-vdW-DF2": [-0.6, -2.9, -4.4, -5.5], "optB88-vdW": [-0.1, -2.0, -3.7, -4.9], "spread": [0.6, 1.9, 1.6, 1.4]}}, "reactions": [{"equation": "EtOH → OEt* + H*, by O–H scission, on the face's metal atoms", "vibrations": "calculated", "over_its_transition_state_from_the_bound_molecule": {"log10_prefactor_per_second_at_250_C": 13.0, "arrhenius_activation_energy_eV_at_250_C": {"r²SCAN+rVV10": 0.64, "rev-vdW-DF2": 0.54, "optB88-vdW": 0.56}, "log10_rate_constant_per_second": {"r²SCAN+rVV10": [5.3, 6.8, 7.8, 8.5], "rev-vdW-DF2": [6.5, 7.8, 8.6, 9.2], "optB88-vdW": [6.3, 7.5, 8.4, 9.1], "spread": [1.2, 1.0, 0.8, 0.7]}}, "log10_reverse_rate_constant_per_second": {"r²SCAN+rVV10": [-11.1, -6.5, -3.3, -1.0], "rev-vdW-DF2": [-8.4, -4.3, -1.5, 0.5], "optB88-vdW": [-9.5, -5.2, -2.2, -0.1], "spread": [2.7, 2.2, 1.8, 1.5]}, "log10_chance_that_a_colliding_molecule_reacts_before_it_leaves": {"r²SCAN+rVV10": [0.0, 0.0, -0.1, -0.4], "rev-vdW-DF2": [0.0, -0.2, -0.5, -0.8], "optB88-vdW": [0.0, 0.0, -0.2, -0.5], "spread": [0.0, 0.2, 0.4, 0.4]}, "log10_rate_per_site_per_second_if_it_were_the_only_reaction": {"r²SCAN+rVV10": [4.5, 4.5, 4.4, 4.1], "rev-vdW-DF2": [4.6, 4.4, 4.0, 3.6], "optB88-vdW": [4.6, 4.5, 4.3, 4.0], "spread": [0.1, 0.1, 0.4, 0.5]}}, {"equation": "EtOH → OEt* + H*, by O–H scission, with the H going to the face's N", "note": "By r²SCAN+rVV10 at 350 °C its product mostly falls back, so its rate rests on the assumed further step, and would be higher if that is quicker.", "vibrations": "calculated", "over_its_transition_state_from_the_bound_molecule": {"log10_prefactor_per_second_at_250_C": 12.7, "arrhenius_activation_energy_eV_at_250_C": {"r²SCAN+rVV10": 0.13, "rev-vdW-DF2": 0.16, "optB88-vdW": 0.17}, "log10_rate_constant_per_second": {"r²SCAN+rVV10": [11.2, 11.5, 11.7, 11.8], "rev-vdW-DF2": [10.8, 11.2, 11.4, 11.6], "optB88-vdW": [10.7, 11.1, 11.3, 11.5], "spread": [0.5, 0.4, 0.4, 0.3]}}, "log10_reverse_rate_constant_per_second": {"r²SCAN+rVV10": [3.4, 5.2, 6.5, 7.4], "rev-vdW-DF2": [4.5, 6.1, 7.3, 8.1], "optB88-vdW": [3.7, 5.5, 6.7, 7.6], "spread": [1.1, 0.9, 0.8, 0.7]}, "log10_rate_of_first_reaching_its_product_per_site_per_second": {"r²SCAN+rVV10": [4.6, 4.5, 4.5, 4.5], "rev-vdW-DF2": [4.6, 4.5, 4.5, 4.4], "optB88-vdW": [4.6, 4.5, 4.5, 4.5], "spread": [0.0, 0.0, 0.0, 0.1]}, "log10_rate_per_site_per_second_if_it_were_the_only_reaction": {"r²SCAN+rVV10": [4.6, 4.5, 2.3, 0.2], "rev-vdW-DF2": [4.5, 2.2, -0.3, -2.0], "optB88-vdW": [4.6, 3.5, 0.9, -1.0], "spread": [0.1, 2.3, 2.6, 2.2]}}]}, "notes_on_the_results": {"doubts": ["The single point of the bound molecule has a force of 0.10 eV/Å, where the run that made its structure had 0.02. That run had no spin, and the single point has moments."]}, "run_times": ["placing of the adsorbate's starts, by geometry alone: 3 s on 4 vCPUs (Intel Xeon).", "relaxations with a learned potential, and not DFT, 2 runs (105 atoms): 1 to 37 s each on one shared H100.", "anneals by molecular dynamics, and relaxations with a learned potential, and not DFT, 4 runs (105 atoms): 33 to 79 s each on one shared H100.", "search for poses with the learned potential PET-MAD-S 1.6.0 and D3 (105 atoms): 965 s on 16 vCPUs (Intel Xeon).", "r²SCAN+rVV10 relaxation, with the learned potential PET-MAD choosing the steps, 10 runs (96 to 105 atoms): 453 to 1,565 s each on 16 vCPUs (AMD EPYC, Intel Xeon).", "r²SCAN+rVV10 single point, with a search for lower electronic states, 14 runs (96 to 105 atoms): 2,217 to 17,144 s each on 32 vCPUs (AMD EPYC, Intel Xeon).", "r²SCAN+rVV10 relaxation of a molecule in the DFT code, with the learned potential PET-MAD choosing the steps (9 atoms): 25 s on 8 vCPUs (AMD EPYC).", "r²SCAN+rVV10 single point of a molecule in the DFT code, with a search for lower electronic states (9 atoms): 20 s on 8 vCPUs (AMD EPYC).", "search for the step's paths with the learned potential PET-MAD and D3(BJ), 4 runs (105 atoms): 801 to 2,175 s each on 16 vCPUs (Intel Xeon).", "r²SCAN+rVV10 search for saddles and their ends in the DFT code, with the learned potential PET-MAD choosing the steps, 3 runs (105 atoms): 5,293 to 6,579 s each on 32 vCPUs (AMD EPYC, Intel Xeon).", "rev-vdW-DF2 single point of a molecule in the DFT code, with a search for lower electronic states (9 atoms): 15 s on 8 vCPUs (AMD EPYC).", "optB88-vdW single point of a molecule in the DFT code, with a search for lower electronic states (9 atoms): 16 s on 8 vCPUs (AMD EPYC).", "RPBE single point of a molecule in the DFT code, with a search for lower electronic states (9 atoms): 8 s on 8 vCPUs (AMD EPYC).", "rev-vdW-DF2 single point, with a search for lower electronic states, 5 runs (96 to 105 atoms): 472 to 967 s each on 32 vCPUs (AMD EPYC, Intel Xeon).", "optB88-vdW single point, with a search for lower electronic states, 5 runs (96 to 105 atoms): 299 to 1,462 s each on 32 vCPUs (AMD EPYC, Intel Xeon).", "RPBE single point, with a search for lower electronic states, 5 runs (96 to 105 atoms): 471 to 1,257 s each on 32 vCPUs (AMD EPYC, Intel Xeon).", "rev-vdW-DF2 single points on 3 structures in the DFT code, with a search for lower electronic states, 2 runs (105 atoms): 1,334 to 4,594 s each on 32 vCPUs (AMD EPYC, Intel Xeon).", "optB88-vdW single points on 3 structures in the DFT code, with a search for lower electronic states, 2 runs (105 atoms): 1,664 to 1,860 s each on 32 vCPUs (AMD EPYC, Intel Xeon).", "RPBE single points on 3 structures in the DFT code, with a search for lower electronic states, 2 runs (105 atoms): 5,141 to 6,374 s each on 32 vCPUs (Intel Xeon).", "r²SCAN+rVV10 force constants by finite differences in the DFT code, 21 runs (96 to 105 atoms): 1,250 to 6,002 s each on 16 vCPUs (AMD EPYC, Intel Xeon).", "r²SCAN+rVV10 force constants by finite differences in the DFT code (9 atoms): 192 s on 8 vCPUs (AMD EPYC)."]}